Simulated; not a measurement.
{"formula": "Cu5ZnGe", "space_group": "Cmmm", "property": "plasma frequency and Fermi velocity", "method": {"name": "r²SCAN", "program": "The DFT code and BoltzTraP2 26.3.1", "known_error": "In our tests on 28 metals, its plasma frequencies missed the measured ones by 13% in the median and were mostly too high, most of all in the magnets Fe and FeSn, at 1.7 and 2.6 times the measured."}, "notes": ["BoltzTraP2 interpolated the bands from 2464 irreducible k-points. The sums over the Fermi surface are at 300 K, without spin–orbit coupling. The plasma frequency is Drude's, unscreened. All electrons are taken to have one mean free path λ, which isn't calculated. Correlations that make electrons heavier are left out."], "structure": {"cell": {"a": 4.927, "b": 7.466, "c": 5.031}, "sites": [["Cu", "2a", 0, 0, 0], ["Cu", "8m", 0.25, 0.25, 0.2546], ["Zn", "2d", 0, 0, 0.5], ["Ge", "2b", 0.5, 0, 0]], "relaxed_in": "r²SCAN", "starting_structure": "a calculated one from the Alexandria database"}, "values": {"plasma_frequency_eV": 6.43, "rms_fermi_velocity_1e5_m_per_s": 8.76, "resistivity_times_mean_free_path_1e-16_ohm_m2": 11.0, "lowest_plasma_frequency_eV": 5.97, "highest_plasma_frequency_eV": 7.26, "resistivity_times_mean_free_path_along_best_axis_1e-16_ohm_m2": 9.14, "resistivity_times_mean_free_path_along_worst_axis_1e-16_ohm_m2": 12.9}, "ground_state": {"method": "r²SCAN", "program": "dft", "energy_above_hull_meV_per_atom": 98, "magnetic_order": "none"}, "notes_on_the_results": {"notes": ["The plasma frequency is 7.26 eV along b, 6.00 along c and 5.97 along a, with a root mean square of 6.43. On their own k-mesh, these sums have 0.27 states per eV and atom at the Fermi level.", "The resistivity times λ is 9.14 × 10⁻¹⁶ Ω m² along b, 11.7 along c and 12.9 along a, with a harmonic mean of 11.0."]}, "run_times": {"this_property": ["r²SCAN single point with band energies (7 atoms, 480 k-points, bands at 156 k-points): 22 s on 4 vCPUs (Intel Xeon).", "r²SCAN single point with band energies, 7 runs (7 atoms, 480 k-points): from 8 s (bands at 320 k-points) to 22 s (bands at 1,000 k-points) on 16 vCPUs, summing to 1.7 min.", "BoltzTraP2, band interpolation and Boltzmann transport, 4 runs (7 atoms, 5 bands): from 10 s (156 irreducible k-points) to 45 s (2,464 irreducible k-points) on 4 vCPUs (AMD EPYC), summing to 80 s.", "Together these used 33 vCPU-minutes."]}}